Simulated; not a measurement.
{"formula": "LaMg8Sb6", "space_group": "R-3", "property": "relaxed structure and formation energy", "method": {"name": "r²SCAN+rVV10", "program": "dft"}, "notes": ["A learned potential took the relaxation's first steps, and DFT finished it. No distortion of lower symmetry was looked for, except any that an order of spins or orbitals brings, so the crystal may be unstable against one.", "The values with spin–orbit coupling rest on a further run, with no atom moved. All the others leave it out.", "The hull is built from a list of measured and predicted phases of these elements, in the same method. Most of those were relaxed by a learned potential and then loosely by DFT, which in a few left the potential's cell as it was.", "The states at the Fermi level are averaged over about 0.1 eV.", "A label such as Mg1 counts that element's sites, in the structure's order.", "The formation energy is relative to double hcp La, hcp Mg and rhombohedral Sb.", "Our list of phases has no other structure of this formula, so none was compared."], "structure": {"cell": {"a": 8.058, "c": 21.81}, "sites": [["La", "3a", 0, 0, 0], ["Mg", "6c", 0, 0, 0.3331], ["Mg", "18f", 0.0027, 0.3305, 0.1213], ["Sb", "18f", 0.0022, 0.3436, 0.9218]], "relaxed_in": "r²SCAN+rVV10", "before_relaxation": {"source": "a calculated one from the Alexandria database", "space_group": "R-3", "cell": {"a": 8.146, "c": 21.914}, "sites": [["La", "3a", 0, 0, 0], ["Mg", "6c", 0, 0, 0.3337], ["Mg", "18f", 0.0022, 0.3303, 0.1213], ["Sb", "18f", 0.0019, 0.343, 0.9228]]}}, "values": {"formation_energy_eV_per_atom": -0.593, "energy_above_hull_meV_per_atom": 21, "cohesive_energy_eV_per_atom": 2.96, "band_gap_eV": 0.0, "states_at_fermi_level_per_eV_per_atom": 0.18, "unenhanced_sommerfeld_coefficient_mJ_per_K2_per_mol_of_atoms": 0.44, "density_g_per_cm3": 4.32, "volume_Å3_per_atom": 27.26, "magnetic_order": "none", "formation_energy_with_spin_orbit_eV_per_atom": -0.592, "band_gap_with_spin_orbit_eV": 0.0, "states_at_fermi_level_with_spin_orbit_per_eV_per_atom": 0.19, "dimensions_of_bonding": 3, "is_polar": false, "nearest_neighbours_Å": {"Mg–Sb": 2.81, "La–Sb": 3.24}, "neighbours": {"La": "6 Sb at 3.24 Å and 6 Mg at 3.75 Å", "Mg1": "6 Sb (3 at 3.14 and 3 at 3.16 Å) [octahedron, angles 85 to 94°]", "Mg2": "4 Sb at 2.81 to 2.92 Å, 3 Mg at 3.34 Å and 1 La at 3.75 Å", "Sb": "6 Mg at 2.81 to 3.16 Å and 1 La at 3.24 Å"}, "lowest_mixture_of_other_formulas": [{"formula": "Mg3Sb2", "space_group": "Ia-3", "share_of_atoms": 0.667, "formation_energy_eV_per_atom": -0.492, "structure_is_from": "the Materials Project"}, {"formula": "LaMg2Sb2", "space_group": "P-3m1", "share_of_atoms": 0.333, "formation_energy_eV_per_atom": -0.855, "structure_is_from": "Alexandria"}], "energy_above_that_mixture_meV_per_atom": 21}, "notes_on_the_results": {"notes": ["The Mg₃Sb₂ in the mixture lies 7 meV per atom below its usual form, which is in space group P-3m1 (COD 1539534).", "The relaxed crystal is itself among the listed phases, one from Alexandria.", "No moments survive from a start with parallel spins.", "Its Fermi level lies about 0.5 eV above a gap of about 0.5 eV, with 1 electron between them for every 15 atoms."], "on_the_method": {"known_error": "On compounds with a large volume per atom in our tests, it missed measured formation enthalpies by 0.06 eV per atom and volumes by 1.7% on average. Its competing phases and elements may have used any of our builds. Put on one zero, their energies agreed within 0.13 meV per atom in nine of ten, but about one magnetic run in fifty ended in another state."}}, "run_times": {"relaxation_and_ground_state": ["The learned potential PET-MAD, first guess at the structure, which DFT may not use (15 atoms): 11 s on 4 vCPUs (Intel Xeon).", "r²SCAN+rVV10 single point (15 atoms, 25 k-points, spin-polarised): 17 s on 4 vCPUs (AMD EPYC).", "r²SCAN+rVV10 single point, 3 runs (15 atoms): from 8 s (98 k-points, light settings) to 9 s (98 k-points, spin-polarised, light settings) on 16 vCPUs (AMD EPYC), summing to 26 s.", "r²SCAN+rVV10 relaxation (15 atoms, 100 k-points, 5 steps): 13 s on 16 vCPUs (AMD EPYC).", "r²SCAN+rVV10 single point with band energies (15 atoms, 5×5×5 k-mesh, bands at 90 k-points): 14 s on 16 vCPUs (AMD EPYC).", "r²SCAN+rVV10 single point with density of states (15 atoms, 4×4×4 k-mesh, 8×8×8 k-mesh for the density of states): 14 s on 16 vCPUs (AMD EPYC).", "r²SCAN+rVV10+SOC single point with density of states (15 atoms, 4×4×4 k-mesh, 8×8×8 k-mesh for the density of states): 46 s on 16 vCPUs (AMD EPYC).", "Together these used 32 vCPU-minutes."]}}